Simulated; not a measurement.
{"material": "amorphous SiO₂/largely crystalline HfO₂ with an oxide layer of 50% Mg and 50% Nb, at 10.9×10¹⁴ cations/cm²", "family": "thinner and thicker dipole layers between amorphous silica and largely crystalline hafnia", "design": {"dopant": "Mg", "codopant": "Nb", "share": 50, "cations": 12}, "added_cations_1e14_per_cm2": {"Mg": 5.44, "Nb": 5.44}, "method": "Learned potentials made this structure. NEP89 quenched the two films, and PET-MAD relaxed them, and then, with every mass set to 25 u, melted the middle of the stack at 5000 K, held it at 3200 K for 4.5 ps, cooled it to 1400 K in 9 ps and then to 100 K, and relaxed it. r²SCAN at 500 eV (PAW, Γ point, dipole correction) then relaxed it for up to 12 steps, towards 0.12 eV/Å. Atoms tagged 0 stayed where the potentials put them, and those tagged 2 moved as one body. The undoped stacks' and crystalline oxides' values were calculated beforehand in the DFT code, with the same PAW files. A threshold shift is the vacuum step of a blank, which is the same stack with a layer of HfO₂, less this stack's. The blank's layer has as many cations as this one. What HSE06 adds to the blank is taken from a blank with eight. No cell was tested for whether bonds still join the silica to the hafnia.", "check_against_measurements": "At this dose the method failed its check. With La, Al and Y, mean shifts from the blank were 0.37 V off, where predicting no shift gives 0.29, though the three came out in the measured order. From the stack with no layer, which wasn't the check's zero, they were 0.20 V off. The measured values were interpolated or scaled from other doses, and the other elements and quantities are unchecked at this one. Measured with Mg alone, in other stacks: −0.2 V (Ritzenthaler et al., ICICDT 2015) and −0.5 V (Sato et al., VLSI Symposium 2008), both at unknown doses. No measured shift was compared for Nb.", "limits": "There is no silicon channel, gate metal or fixed charge, and the layer was put at the interface by hand. The potentials have no explicit long-range electrostatics. PET-MAD's energies favour large dipoles more than r²SCAN's do, so it probably exaggerates differences between layers. The slab's free faces can set its gap. The melt's height is fixed by an assumed volume for each oxide, which the added thickness mostly repeats.", "note": "This is one small glass. Its step scatters from glass to glass by 0.6 to 1.2 V, depending on the layer, so only the mean of many is a prediction. A state's shares are as the DFT code divides it among the atoms, and another division would give other shares.", "zero_of_the_shifts": "The blank only adds HfO₂ to HfO₂, which should shift nothing, yet its vacuum step lies 0.41 ± 0.05 V from that of the stack with no layer, for an unknown cause. So the zero of these shifts is unsure by about that much, and those from the blank were mostly more negative than the measured ones. This layer's mean shift is negative from the blank and positive from the stack with no layer, so the calculation doesn't show which way it moves a threshold.", "threshold_shift_of_all_cells_V": {"mean": -0.16, "standard_error": 0.075, "cells": 128, "mean_from_the_stack_with_no_layer": 0.25}, "r2SCAN": {"vacuum_step_hafnia_less_silica_eV": -1.695, "slab_gap_eV": 3.332, "highest_filled_state_shares": {"O": 0.95, "Si": 0.04, "Hf": 0.0, "Nb": 0.0, "Mg": 0.01}, "lowest_empty_state_shares": {"O": 0.33, "Si": 0.0, "Hf": 0.06, "Nb": 0.59, "Mg": 0.01}, "threshold_shift_V": -0.019, "largest_force_left_eV_per_angstrom": 0.066, "dopants": {"Mg": {"effective_coordination_number": 4.03, "oxygen_bond_angstrom": 2.011, "share_of_its_oxygens_on_Si": 0.32, "share_of_its_oxygens_on_Hf": 0.45}, "Nb": {"effective_coordination_number": 4.4, "oxygen_bond_angstrom": 1.9, "share_of_its_oxygens_on_Si": 0.12, "share_of_its_oxygens_on_Hf": 0.62}}, "Si_O_Si_bridges": 44, "oxygens_on_one_Si": 8, "O_O_bonds": 0}, "structure_from_the_learned_potentials": {"cell_angstrom": [10.5, 10.5, 30.0], "elements": "O Si Si O O Si Si O O Si O O O O O O Si Si O O O O O Si O O O O O Si O O Si Si Si O O O O O Si O Si O O Si O Si O O O O O O Si Si Si O Si O Si O O O O O Si Si Si O O O O O O O Hf O O Hf Hf O Hf O Hf O O Hf O O O Hf O O Hf O Hf O O Hf O O O O Hf O O O Hf Hf O O O Hf O Hf O Hf O O O Hf O Hf O Hf O O O Hf O O Hf O O Hf O Hf O O O Hf O O O Nb O Nb O O O O Mg Nb O O Nb Mg Mg O O Nb O Nb O Mg O O Mg O O O Mg O O O O", "tags": "011101101001001000001100111100000101100011010011010001100011010011011000122121121211212112122221111211222212211222212111211221121211122122112122111111111111111111111111111111111", "positions_angstrom": [[3.617, 1.126, 7.32], [0.381, 1.164, 11.382], [8.18, 1.031, 11.93], [8.201, 0.916, 10.284], [2.63, 7.328, 5.494], [6.324, 5.08, 14.436], [3.1, 1.53, 11.402], [6.095, 4.151, 5.731], [7.195, 7.684, 12.224], [1.507, 3.139, 6.116], [9.418, 0.23, 5.948], [1.884, 8.429, 9.797], [2.141, 4.634, 5.878], [0.182, 6.115, 5.94], [6.066, 2.92, 10.12], [10.441, 2.784, 5.784], [6.279, 2.517, 5.921], [1.749, 6.162, 6.27], [7.219, 9.412, 6.799], [8.988, 1.961, 7.87], [3.05, 10.474, 11.742], [9.644, 1.678, 12.278], [2.459, 2.173, 5.22], [8.832, 9.543, 6.9], [7.076, 2.153, 12.429], [4.527, 8.381, 11.033], [8.356, 5.763, 10.818], [9.848, 6.648, 13.245], [9.32, 8.074, 6.504], [2.61, 7.685, 8.589], [4.846, 8.746, 6.261], [6.202, 2.205, 7.52], [6.778, 5.261, 6.721], [7.044, 6.189, 11.681], [9.443, 6.507, 6.876], [0.168, 1.347, 9.786], [5.711, 0.406, 11.129], [1.699, 2.822, 7.711], [9.465, 6.393, 8.507], [7.808, 2.2, 5.469], [0.99, 8.603, 11.114], [5.84, 6.199, 10.58], [3.26, 8.761, 6.037], [2.029, 5.631, 13.433], [5.09, 1.649, 5.204], [9.194, 1.832, 6.246], [3.024, 1.619, 9.8], [3.53, 9.013, 12.185], [9.324, 9.931, 8.399], [7.449, 4.171, 15.371], [3.969, 6.852, 8.903], [2.619, 8.9, 7.515], [6.53, 4.688, 8.221], [0.424, 10.041, 11.582], [5.785, 1.956, 11.399], [3.077, 2.262, 8.348], [6.088, 8.315, 7.167], [6.265, 6.781, 6.676], [9.703, 6.306, 10.121], [1.632, 2.056, 11.887], [3.602, 1.123, 5.69], [4.313, 2.386, 12.066], [8.343, 5.433, 6.377], [1.749, 6.509, 7.877], [7.998, 10.141, 12.689], [0.017, 3.795, 13.845], [5.746, 3.326, 8.598], [9.268, 0.919, 9.076], [5.133, 7.436, 9.856], [5.972, 8.356, 8.799], [3.092, 10.142, 5.187], [4.138, 3.494, 8.448], [6.219, 0.995, 18.958], [0.162, 7.886, 22.79], [0.211, 9.637, 24.744], [0.866, 2.582, 17.05], [1.576, 9.636, 23.27], [3.574, 7.332, 15.209], [5.923, 9.592, 21.192], [6.825, 2.629, 23.288], [7.992, 6.861, 19.368], [5.414, 0.884, 22.8], [7.784, 2.177, 19.434], [3.936, 4.537, 19.034], [9.417, 4.38, 24.38], [9.006, 5.212, 18.123], [8.269, 9.633, 24.81], [0.149, 4.396, 20.681], [1.452, 6.178, 21.128], [7.937, 4.379, 23.001], [6.649, 2.486, 21.138], [6.825, 6.13, 23.288], [3.012, 9.634, 24.804], [8.271, 6.133, 24.81], [1.576, 2.635, 23.267], [0.585, 9.767, 17.157], [2.311, 9.653, 18.544], [3.416, 9.899, 16.894], [9.389, 2.846, 20.484], [6.828, 9.631, 23.283], [6.241, 7.937, 19.141], [1.308, 4.553, 19.101], [5.455, 2.629, 24.76], [5.41, 4.379, 22.802], [1.575, 6.136, 23.269], [2.691, 7.886, 22.986], [6.656, 6.273, 21.013], [7.94, 7.881, 22.996], [9.415, 7.882, 24.38], [5.195, 4.293, 20.6], [2.097, 8.189, 12.275], [5.411, 7.875, 22.801], [8.27, 2.629, 24.813], [9.417, 0.882, 24.378], [5.456, 6.128, 24.76], [4.988, 0.655, 17.344], [0.16, 4.384, 22.788], [5.058, 0.993, 20.701], [4.17, 6.109, 20.916], [4.92, 4.41, 14.717], [0.212, 2.635, 24.745], [2.564, 3.738, 17.673], [1.311, 2.654, 21.203], [4.158, 4.383, 24.382], [5.455, 9.632, 24.751], [0.127, 7.845, 20.691], [9.455, 6.023, 20.572], [2.694, 0.883, 22.984], [9.199, 0.675, 19.233], [4.159, 7.882, 24.382], [1.095, 9.678, 21.041], [5.822, 1.46, 15.69], [0.227, 1.076, 20.652], [2.69, 4.388, 22.986], [0.211, 6.133, 24.746], [10.202, 0.972, 17.468], [0.165, 0.889, 22.788], [4.16, 0.882, 24.38], [6.674, 6.106, 17.382], [4.113, 2.694, 20.905], [7.942, 0.882, 22.993], [2.718, 6.212, 19.435], [3.013, 2.634, 24.796], [3.013, 6.136, 24.801], [1.146, 7.764, 18.872], [0.869, 2.564, 15.054], [10.124, 7.767, 10.802], [2.342, 6.083, 15.41], [2.304, 1.624, 14.576], [6.509, 6.641, 14.917], [8.445, 8.594, 15.096], [2.736, 5.803, 17.339], [4.188, 2.664, 15.102], [0.384, 5.302, 12.74], [6.689, 3.958, 19.038], [8.887, 8.446, 20.139], [7.21, 7.893, 16.2], [8.757, 8.363, 13.182], [10.454, 7.938, 17.103], [1.259, 0.912, 18.95], [3.828, 0.264, 19.312], [7.553, 4.492, 17.371], [3.87, 2.319, 17.159], [5.244, 7.84, 20.64], [5.939, 9.253, 16.442], [4.273, 9.052, 15.313], [2.254, 4.011, 15.61], [4.538, 9.191, 13.413], [7.685, 2.081, 15.404], [0.354, 5.323, 10.776], [8.568, 7.814, 17.581], [6.788, 5.103, 12.862], [6.2, 9.38, 12.2], [0.762, 6.876, 15.735], [3.567, 8.142, 19.612], [9.764, 1.47, 15.428], [8.239, 2.466, 17.421]]}, "structure_after_r2SCAN": {"cell_angstrom": [10.5, 10.5, 30.0], "elements": "O Si Si O O Si Si O O Si O O O O O O Si Si O O O O O Si O O O O O Si O O Si Si Si O O O O O Si O Si O O Si O Si O O O O O O Si Si Si O Si O Si O O O O O Si Si Si O O O O O O O Hf O O Hf Hf O Hf O Hf O O Hf O O O Hf O O Hf O Hf O O Hf O O O O Hf O O O Hf Hf O O O Hf O Hf O Hf O O O Hf O Hf O Hf O O O Hf O O Hf O O Hf O Hf O O O Hf O O O Nb O Nb O O O O Mg Nb O O Nb Mg Mg O O Nb O Nb O Mg O O Mg O O O Mg O O O O", "tags": "011101101001001000001100111100000101100011010011010001100011010011011000122121121211212112122221111211222212211222212111211221121211122122112122111111111111111111111111111111111", "positions_angstrom": [[3.617, 1.126, 7.32], [0.369, 1.099, 11.376], [8.169, 0.965, 11.902], [8.191, 0.906, 10.26], [2.63, 7.328, 5.494], [6.396, 4.897, 14.355], [3.092, 1.48, 11.391], [6.095, 4.151, 5.731], [7.195, 7.601, 12.211], [1.507, 3.139, 6.116], [9.418, 0.23, 5.948], [1.88, 8.411, 9.8], [2.141, 4.634, 5.878], [0.182, 6.115, 5.94], [6.056, 2.89, 10.118], [10.441, 2.784, 5.784], [6.279, 2.517, 5.921], [1.749, 6.162, 6.27], [7.219, 9.412, 6.799], [8.988, 1.961, 7.87], [3.05, 10.417, 11.689], [9.629, 1.611, 12.264], [2.459, 2.173, 5.22], [8.832, 9.543, 6.9], [7.07, 2.082, 12.423], [4.55, 8.343, 11.036], [8.359, 5.712, 10.777], [9.861, 6.486, 13.204], [9.32, 8.074, 6.504], [2.61, 7.685, 8.589], [4.846, 8.746, 6.261], [6.202, 2.205, 7.52], [6.778, 5.261, 6.721], [7.044, 6.116, 11.637], [9.443, 6.507, 6.876], [0.173, 1.309, 9.785], [5.729, 0.353, 11.113], [1.699, 2.822, 7.711], [9.465, 6.393, 8.507], [7.808, 2.2, 5.469], [1.004, 8.55, 11.127], [5.843, 6.159, 10.536], [3.26, 8.761, 6.037], [2.067, 5.495, 13.299], [5.09, 1.649, 5.204], [9.194, 1.832, 6.246], [3.021, 1.613, 9.796], [3.538, 8.974, 12.172], [9.324, 9.931, 8.399], [7.55, 3.981, 15.235], [3.969, 6.852, 8.903], [2.619, 8.9, 7.515], [6.53, 4.688, 8.221], [0.413, 9.98, 11.59], [5.785, 1.904, 11.381], [3.077, 2.262, 8.348], [6.088, 8.315, 7.167], [6.265, 6.781, 6.676], [9.718, 6.246, 10.109], [1.621, 1.989, 11.892], [3.602, 1.123, 5.69], [4.315, 2.313, 12.065], [8.343, 5.433, 6.377], [1.749, 6.509, 7.877], [8.008, 10.068, 12.656], [0.074, 3.65, 13.813], [5.746, 3.326, 8.598], [9.27, 0.913, 9.068], [5.144, 7.416, 9.842], [5.972, 8.356, 8.799], [3.092, 10.142, 5.187], [4.138, 3.494, 8.448], [6.287, 0.816, 18.828], [0.198, 7.679, 22.671], [0.247, 9.43, 24.626], [0.971, 2.391, 16.929], [1.613, 9.429, 23.151], [3.801, 7.029, 15.04], [5.986, 9.388, 21.078], [6.862, 2.422, 23.17], [8.056, 6.646, 19.226], [5.45, 0.677, 22.681], [7.866, 1.98, 19.31], [4.094, 4.367, 18.857], [9.453, 4.173, 24.262], [9.25, 5.032, 17.849], [8.305, 9.426, 24.691], [0.255, 4.183, 20.556], [1.513, 5.967, 21.015], [7.973, 4.172, 22.883], [6.741, 2.273, 21.017], [6.861, 5.923, 23.169], [3.048, 9.427, 24.686], [8.307, 5.926, 24.691], [1.612, 2.428, 23.149], [0.665, 9.565, 17.082], [2.372, 9.452, 18.46], [3.469, 9.679, 16.813], [9.484, 2.655, 20.336], [6.865, 9.424, 23.165], [6.302, 7.733, 19.026], [1.459, 4.311, 19.006], [5.491, 2.422, 24.642], [5.446, 4.172, 22.683], [1.611, 5.929, 23.151], [2.728, 7.679, 22.867], [6.717, 6.071, 20.902], [7.976, 7.674, 22.878], [9.452, 7.675, 24.261], [5.306, 4.114, 20.444], [2.113, 8.146, 12.281], [5.447, 7.668, 22.683], [8.306, 2.422, 24.695], [9.454, 0.675, 24.26], [5.492, 5.92, 24.642], [5.066, 0.433, 17.232], [0.196, 4.177, 22.67], [5.134, 0.804, 20.575], [4.236, 5.892, 20.799], [5.006, 4.202, 14.649], [0.249, 2.428, 24.627], [2.681, 3.552, 17.525], [1.381, 2.439, 21.096], [4.195, 4.176, 24.264], [5.491, 9.424, 24.632], [0.183, 7.624, 20.567], [9.532, 5.785, 20.376], [2.73, 0.676, 22.865], [9.276, 0.474, 19.114], [4.195, 7.675, 24.264], [1.156, 9.464, 20.917], [5.921, 1.25, 15.6], [0.297, 0.874, 20.524], [2.726, 4.181, 22.867], [0.248, 5.926, 24.628], [10.299, 0.78, 17.353], [0.201, 0.682, 22.669], [4.196, 0.675, 24.262], [6.849, 5.904, 17.317], [4.215, 2.521, 20.751], [7.978, 0.674, 22.875], [2.802, 5.997, 19.307], [3.049, 2.427, 24.678], [3.049, 5.929, 24.683], [1.216, 7.547, 18.766], [0.966, 2.37, 14.939], [10.146, 7.694, 10.83], [2.465, 5.895, 15.272], [2.413, 1.43, 14.488], [6.596, 6.444, 14.866], [8.486, 8.447, 15.01], [2.809, 5.63, 17.221], [4.284, 2.441, 14.988], [0.4, 5.151, 12.679], [6.907, 3.822, 18.946], [8.94, 8.222, 20.036], [7.29, 7.709, 16.126], [8.807, 8.254, 13.096], [10.554, 7.726, 16.998], [1.344, 0.735, 18.841], [3.895, 0.048, 19.227], [7.761, 4.293, 17.219], [3.941, 2.095, 17.038], [5.31, 7.632, 20.524], [5.996, 9.056, 16.376], [4.323, 8.803, 15.267], [2.347, 3.833, 15.482], [4.539, 9.158, 13.401], [7.775, 1.88, 15.273], [0.348, 5.221, 10.714], [8.666, 7.654, 17.49], [6.793, 4.98, 12.767], [6.208, 9.316, 12.195], [0.94, 6.789, 15.585], [3.642, 7.93, 19.498], [9.877, 1.256, 15.325], [8.342, 2.266, 17.295]]}, "run_times": ["melt and quench of 2 cells with the learned potential PET-MAD, 64 runs (177 atoms): 2,523 to 6,088 s each on 4 vCPUs (AMD EPYC, Intel Xeon).", "r²SCAN relaxation, 128 runs (177 atoms): 108 to 919 s each on 16 vCPUs (AMD EPYC, Intel Xeon).", "HSE06 single point, 4 runs (177 atoms): 481 to 632 s each on 16 vCPUs (AMD EPYC)."]}